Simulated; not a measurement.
{"formula": "HfTeS4", "space_group": "C2/m", "property": "lattice thermal conductivity", "of": {"temperature_K": 300}, "method": {"name": "harmonic phonons by finite displacements in r²SCAN+rVV10", "program": "Our DFT code for the forces and phonopy 4.13 for the interpolation, with our own scripts for the force constants and sums", "known_error": "In our tests of r²SCAN, 11 of 136 crystals with a measured structure had an imaginary mode, and in 7 crystals whose lowest mode was at 20i to 73i cm⁻¹, VASP's lay within 9 cm⁻¹ of it."}, "notes": ["Wavevectors q are in the reciprocal axes of the conventional cell.", "The values leave out spin–orbit coupling.", "The remaining notes are on the crystal's structure and ground state.", "Without spin–orbit coupling, a narrow gap in r²SCAN+rVV10 of a compound of Sb, Te, Hg or Tl can be too wide as well as too narrow."], "values": {"conductivity_W_per_m_K": null}, "structure": {"cell": {"a": 13.364, "b": 3.699, "c": 6.54, "beta": 118.66}, "sites": [["Hf", "2a", 0, 0, 0], ["Te", "2d", 0, 0.5, 0.5], ["S", "4i", 0.1262, 0, 0.8047], ["S", "4i", 0.3786, 0, 0.7204]], "relaxed_in": "r²SCAN+rVV10", "starting_structure": "a calculated one from the Alexandria database"}, "ground_state": {"method": "r²SCAN+rVV10", "program": "our DFT code", "energy_above_hull_meV_per_atom": 72, "magnetic_order": "none"}, "notes_on_the_results": {"notes": ["No conductivity was calculated, since the Boltzmann equation needs every phonon to be real.", "There are imaginary modes at 2 of the 6 wavevectors that were calculated. The lowest calculated mode is 33i cm⁻¹ at q = (1/2, 1/2, 0). It has 76% of its kinetic energy on Te and 24% on S. Te moves furthest. So the crystal would distort at 0 K, unless zero-point motion prevents it. Heat can make such a structure stable, which harmonic phonons can't show."]}, "run_times": {"this_property": ["Our DFT code, r²SCAN+rVV10 single point, 17 runs (6 atoms, 192 k-points): 12 to 27 s each on 4 vCPUs, summing to 5.3 min.", "Our DFT code, r²SCAN+rVV10 single point, 41 runs (12 atoms, 96 k-points): 11 to 18 s each on 16 vCPUs (AMD EPYC), summing to 9.3 min.", "Our DFT code, r²SCAN DFPT permittivity and Born charges with their ground state (6 atoms, 200 k-points, 420-point k-mesh for the density and further k-points of its own for the field's response): 55 s on 16 vCPUs (AMD EPYC).", "phonopy, phonon spectrum and thermal properties from given force constants (6 atoms): 2 s on 4 vCPUs (Intel Xeon).", "phonopy, phonon density of states from given force constants (6 atoms): 2 s on 4 vCPUs (Intel Xeon).", "Together these used 3.1 vCPU-hours."]}}